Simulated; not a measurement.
{"formula": "HfPd14Al", "space_group": "P4/mmm", "property": "electric field gradients and quadrupole couplings", "method": {"name": "r²SCAN", "program": "our DFT code", "known_error": "In our tests on 74 crystals, 83 quadrupole couplings of various elements lay typically 10% from the measured ones, and within 25% four times in five, though small ones can be far off."}, "notes": ["The gradients are for atoms at rest. Vzz is the tensor's principal value of largest size. A coupling is the size of eQVzz/h, for the isotope's tabulated quadrupole moment Q (Stone, IAEA, INDC(NDS)-0833, 2021). A site's number counts its element's sites in the structure's order.", "Spin–orbit coupling is left out, which can move the gradients at and beside Hf. In our tests it moved some heavy elements' by next to nothing, and Bi's in Bi₂Se₃ by over half."], "caution": "Some of these results are doubtful; see the notes after them.", "values": {"sites": {"Hf": {"Vzz_1e21_V_per_m2": -3.68, "asymmetry": 0.0, "isotope": "177Hf", "quadrupole_coupling_size_MHz": 299, "highest_NQR_line_MHz": 64.2}, "Pd1": {"Vzz_1e21_V_per_m2": -2.24, "asymmetry": 0.0, "isotope": "105Pd", "quadrupole_coupling_size_MHz": 35.7, "highest_NQR_line_MHz": 10.7}, "Pd2": {"Vzz_1e21_V_per_m2": -3.99, "asymmetry": 0.0, "isotope": "105Pd", "quadrupole_coupling_size_MHz": 63.7, "highest_NQR_line_MHz": 19.1}, "Pd3": {"Vzz_1e21_V_per_m2": null}, "Pd4": {"Vzz_1e21_V_per_m2": 7.01, "asymmetry": 0.77, "isotope": "105Pd", "quadrupole_coupling_size_MHz": 112, "highest_NQR_line_MHz": 30.7}, "Pd5": {"Vzz_1e21_V_per_m2": 3.72, "asymmetry": 0.88, "isotope": "105Pd", "quadrupole_coupling_size_MHz": 59.4, "highest_NQR_line_MHz": 16.0}, "Al": {"Vzz_1e21_V_per_m2": -0.47, "asymmetry": 0.0, "Vzz_axis": "along c", "isotope": "27Al", "quadrupole_coupling_size_MHz": 1.67, "highest_NQR_line_MHz": 0.5}}}, "structure": {"cell": {"a": 5.572, "c": 7.771}, "sites": [["Hf", "1a", 0, 0, 0], ["Pd", "1b", 0, 0, 0.5], ["Pd", "1d", 0.5, 0.5, 0.5], ["Pd", "2e", 0, 0.5, 0.5], ["Pd", "2f", 0, 0.5, 0], ["Pd", "8r", 0.2519, 0.2519, 0.2452], ["Al", "1c", 0.5, 0.5, 0]], "relaxed_in": "r²SCAN", "starting_structure": "a calculated one from the Alexandria database"}, "ground_state": {"method": "r²SCAN", "program": "our DFT code", "energy_above_hull_meV_per_atom": 37, "magnetic_order": "none"}, "notes_on_the_results": {"notes": ["In 10²¹ V/m², Vzz comes out as −0.44 (asymmetry 0.89) at Pd3. That isn't given as a value, since it changes much with the k-points.", "By Löwdin's projections, Al's p orbital along the axis of Vzz holds 0.72 electrons, and the two across it 0.70 each on average. These counts move charge from anions to cations, so they compare only between sites with like neighbours, and to about 0.03 electron. In our tests an imbalance of under 0.2 electron followed the gradient poorly.", "The gradient at Pd1, Pd2, Pd4 and Pd5 is what is left of large parts that cancel. In our repeats of gradients over 0.3 × 10²¹ V/m² that passed our other checks, our DFT code's and VASP's sizes differed by over a quarter at 3 of 36 sites of Pd and 12 of 55 of Pt.", "At Hf, Pd1, Pd2, Pd4 and Pd5, a coarser mesh of k-points may change the gradient by up to a quarter, or by 0.04 × 10²¹ V/m² where it is small.", "Where the asymmetry is near 1, Vzz's sign and axis say little."]}, "run_times": {"this_property": ["Our DFT code, r²SCAN single point with electric field gradients (16 atoms, 768 k-points): 12 s on 16 vCPUs (AMD EPYC).", "Our DFT code, r²SCAN single point with electric field gradients (16 atoms, 392 k-points): 54 s on 4 vCPUs (Intel Xeon).", "Our DFT code, r²SCAN single point (16 atoms, 864 k-points): 44 s on 16 vCPUs (Intel Xeon).", "Together these used 19 vCPU-minutes."]}}